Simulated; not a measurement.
{"formula": "CuOsF7", "space_group": "Imma", "property": "magnetic ordering temperature, exchange couplings and magnons", "method": {"name": "r²SCAN+U (U = 3 eV on Cu) fit to collinear orders' energies, with a classical Monte Carlo", "program": "The DFT code and UppASD 6.0.2", "known_error": "Our tests had too few crystals with such spins to give its error."}, "notes": ["These values belong to the calculated collinear order, which may well not be the real one, and another order would have others.", "The couplings are from the energies of collinear orders, with the relaxed crystal held. 14 runs were made, in cells of up to 36 atoms. The k-meshes have 18 to 32 points. The order's distortion, which is averaged out of the structure, is left out of these runs too. It lowers the calculated order, so the model can understate that order's stability and its ordering temperature.", "The Curie–Weiss temperature is much rougher than an ordering temperature, and can have the wrong sign where couplings compete.", "With a U the couplings and magnons may still be too strong. Classical spins order too low, which can hide that in the temperature.", "The values leave out spin–orbit coupling.", "The remaining notes are on the crystal's structure and ground state.", "With spin–orbit coupling a gap in r²SCAN+U is usually too narrow, so it needn't be nearer the real one than the gap without.", "The magnetic orders were compared without spin–orbit coupling, which is strong on Os, and can change which is lowest.", "r²SCAN+U can choose the wrong magnetic order, or give one to a crystal that really has none."], "caution": "The crystal's structure or ground state is in some doubt; see the notes after the results.", "values": {"neel_temperature_K": null}, "structure": {"cell": {"a": 7.041, "b": 11.169, "c": 6.938}, "sites": [["Cu", "4c", 0.25, 0.25, 0.25], ["Os", "4a", 0, 0, 0], ["F", "4e", 0, 0.25, 0.3301], ["F", "8h", 0, 0.0291, 0.7354], ["F", "16j", 0.1893, 0.1195, 0.0366]], "relaxed_in": "r²SCAN+U (U = 3 eV on Cu)", "starting_structure": "a guess, made by putting other elements into another crystal's structure, and relaxing or resizing it with learned potentials"}, "ground_state": {"method": "r²SCAN+U", "program": "dft", "energy_above_hull_meV_per_atom": 4, "magnetic_order": "antiferromagnetic"}, "notes_on_the_results": {"notes": ["Without a U, this fit gave KCuF₃ five times its measured temperature, so with spins on Cu none of the figures below is given as a value.", "They are fitted to E = −Σ J e·e over pairs of unit vectors, so a positive J favours parallel spins. There are 7 couplings, out to 6.6 Å, which take in those of longer bonds. Of the couplings, 2 are too small to tell from none, and taken as none. The fit misses the energies by 0.02 meV per spin, where those energies span 18 meV per spin. The spins are Cu 1.0 and Os 3.0 μB, by the orders' net moments.", "The chief couplings in meV, each with the first atom's number of such neighbours and how their spins lie: Cu–Cu −10.5 (2 at 3.52 Å, opposed); Cu–Os −3.0 (4 at 3.73 Å, half opposed), +0.06 (4 at 6.16 Å, half opposed); Os–Os −0.23 (4 at 4.94 Å, opposed), −1.0 (2 at 5.58 Å, opposed).", "All of one atom's couplings add up to: Cu +20.9, Os +2.96 meV. In such a sum each counts as positive where it favours this order. In the model, parallel spins lie 18 meV per spin above this order, with the structure held.", "In the model this order is stable against every small turn, so no spiral, canting or other order lies lower.", "In a classical Monte Carlo (UppASD) it orders at 4.8 K, against 81 K in mean field. Many other orders have almost the same energy, and the order in which the simulated sample began may only be frozen in, so the Monte Carlo's figure is an upper bound. The Curie–Weiss temperature is −45 K for these classical spins.", "Magnons, by UppASD's linear spin-wave theory without anisotropy: their band is 43 meV wide, and the lowest branch's long waves travel at up to 0.47 km/s. Another branch, with little or no gap, reaches 21 km/s, by the same theory in our own scripts. The second is taken as the magnons' speed.", "With the same couplings, quantum spins that all had one S would have mean-field and Curie–Weiss temperatures (S + 1)/S times as large as these classical ones. But the model's moments differ in size, and if the real spins do too, no such factor holds.", "The remaining notes are on the crystal's structure and ground state.", "In rougher runs, whose k-points may differ, another magnetic order lies only 1.4 meV per Cu or Os atom above the one that is given, and has a gap in r²SCAN+U that is about 0.3 eV narrower.", "In its magnetic order, a distortion strains the crystal by up to 0.5% and shifts atoms by up to 0.02 Å, which is averaged out in the structure that is given.", "The crystal has moments on Os, which has no U, and in our tests on such compounds the gap in r²SCAN+U was typically a third of HSE06's."]}, "run_times": {"this_property": ["r²SCAN+U single point, 5 runs (spin-polarised): from 11 s (18 atoms, 32 k-points) to 32 s (36 atoms, 18 k-points) on 16 vCPUs (Intel Xeon), summing to 2.1 min.", "r²SCAN+U single point, 9 runs (spin-polarised): from 21 s (18 atoms, 32 k-points) to 96 s (36 atoms, 18 k-points) on 4 vCPUs (Intel Xeon), summing to 9.0 min.", "UppASD, classical Heisenberg Monte Carlo temperature scan with the model's ground state and spin waves (4 spins and 24 couplings per cell, supercells of some thousands of spins): 23 s on 16 vCPUs (AMD EPYC).", "Together these used 76 vCPU-minutes."]}}